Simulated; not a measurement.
{"formula": "Ag2ZnAlS4", "space_group": "I-4", "property": "Bader charges", "method": {"name": "r²SCAN, with Bader's analysis of the density", "program": "our DFT code", "known_error": "In our tests on over 100 crystals, our DFT code's and VASP's mean charges of an element differed by 0.01 e in the median, and by about 0.3 e at most, in perchlorates, where our DFT code's match a calculation with all the electrons."}, "notes": ["A Bader charge is not an oxidation state: in a salt it's usually smaller, and in an alloy it also counts how the atoms share the space.", "Our own script averages the atoms' charges, and gives any maximum of the density on a bond between two like atoms of a non-metal or metalloid to those atoms.", "Electrons between the atoms, as in an electride, count as an atom's unless the density has a maximum there."], "structure": {"cell": {"a": 5.698, "c": 10.436}, "sites": [["Ag", "2a", 0, 0, 0], ["Ag", "2c", 0, 0.5, 0.25], ["Zn", "2b", 0, 0, 0.5], ["Al", "2d", 0, 0.5, 0.75], ["S", "8g", 0.2165, 0.2556, 0.6275]], "relaxed_in": "r²SCAN", "starting_structure": "a calculated one from the Alexandria database"}, "values": {"mean_charges_e": {"Ag": 0.49, "Zn": 0.97, "Al": 2.34, "S": -1.07}, "mean_basin_volumes_Å3": {"Ag": 21.0, "Zn": 13.1, "Al": 5.3, "S": 27.3}}, "ground_state": {"method": "r²SCAN", "program": "our DFT code", "energy_above_hull_meV_per_atom": 76, "magnetic_order": "none"}, "run_times": {"this_property": ["Our DFT code, r²SCAN single point with Bader charges (8 atoms, 576 k-points): 60 s on 4 vCPUs (Intel Xeon)."]}}